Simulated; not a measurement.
{"formula": "Nb2Ir2InSb", "space_group": "I-42d", "property": "Bader charges", "method": {"name": "r²SCAN, with Bader's analysis of the density", "program": "our DFT code", "known_error": "In our tests on over 100 crystals, our DFT code's and VASP's mean charges of an element differed by 0.01 e in the median, and by about 0.3 e at most, in perchlorates, where our DFT code's match a calculation with all the electrons."}, "notes": ["A Bader charge is not an oxidation state: in a salt it's usually smaller, and in an alloy it also counts how the atoms share the space.", "Our own script averages the atoms' charges, and gives any maximum of the density on a bond between two like atoms of a non-metal or metalloid to those atoms.", "The values leave out spin–orbit coupling.", "The remaining notes are on the crystal's structure and ground state.", "In an intermetallic compound, boride, carbide or silicide of a transition metal, the gap in r²SCAN can be too wide as well as too narrow."], "values": {"mean_charges_e": {"Nb": 1.4, "Ir": -1.68, "In": 0.35, "Sb": 0.21}, "mean_basin_volumes_Å3": {"Nb": 15.2, "Ir": 24.2, "In": 19.0, "Sb": 21.4}}, "structure": {"cell": {"a": 6.198, "c": 12.418}, "sites": [["Nb", "8c", 0, 0, 0.2465], ["Ir", "8d", 0.2589, 0.25, 0.125], ["In", "4a", 0, 0, 0], ["Sb", "4b", 0, 0, 0.5]], "relaxed_in": "r²SCAN", "starting_structure": "a calculated one from the Open Quantum Materials Database"}, "ground_state": {"method": "r²SCAN", "program": "our DFT code", "energy_above_hull_meV_per_atom": 0, "magnetic_order": "none"}, "run_times": {"this_property": ["Our DFT code, r²SCAN single point with Bader charges (12 atoms, 144 k-points): 40 s on 4 vCPUs (AMD EPYC)."]}}